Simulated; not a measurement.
{"formula": "AgScP2Se6", "space_group": "P-31c", "property": "effective masses", "method": {"name": "r²SCAN+rVV10 without spin–orbit coupling or phonons, as the bare bands' conductivity masses, averaged over each edge's carriers at 300 K", "program": "The DFT code and BoltzTraP2 26.3.1", "known_error": "In our tests against HSE06 with spin–orbit coupling, r²SCAN's mean masses were 8% off for the electrons of 12 semiconductors and 13% off for the holes of nine, which were mostly too light."}, "notes": ["A carrier's mass is the harmonic mean over directions.", "The distance to the next band is the least at one k-point, among the states within 0.1 eV of the edge.", "Coordinates of k are in the reciprocal axes of the conventional cell.", "The remaining notes are on the crystal's structure and ground state.", "r²SCAN+rVV10 puts Cu's and Ag's filled d levels too high, so such a compound's gap is typically 0.6 to 1.1 eV too narrow, and can close."], "values": {"electron_mass_mₑ": 2.8, "electron_masses_by_direction_mₑ": {"in the ab plane": 2.1, "along c": 6.2}, "electron_density_of_states_mass_mₑ": 7.0, "effective_density_of_conduction_states_at_300_K_per_cm3": 4.7e+20, "conduction_bottom_at": "near k = (0.37, 0.22, 0.04)", "distance_to_the_next_conduction_band_eV": 0.0, "hole_mass_mₑ": 1.7, "hole_masses_by_direction_mₑ": {"in the ab plane": 1.8, "along c": 1.6}, "hole_density_of_states_mass_mₑ": 5.1, "effective_density_of_valence_states_at_300_K_per_cm3": 2.9e+20, "valence_top_at": "near k = (0.17, 0.17, 0.12)", "distance_to_the_next_valence_band_eV": 0.0}, "structure": {"cell": {"a": 6.465, "c": 13.42}, "sites": [["Ag", "2c", "1/3", "2/3", 0.25], ["Sc", "2a", 0, 0, 0.25], ["P", "4f", "1/3", "2/3", 0.6668], ["Se", "12i", 0.0212, 0.3308, 0.6194]], "relaxed_in": "r²SCAN+rVV10", "starting_structure": "a calculated one from the Materials Project"}, "ground_state": {"method": "r²SCAN+rVV10", "program": "dft", "energy_above_hull_meV_per_atom": 0, "magnetic_order": "none"}, "run_times": {"this_property": ["r²SCAN+rVV10 single point with band energies, 6 runs (20 atoms, 32 k-points): from 12 s (bands at 20 k-points) to 67 s (bands at 320 k-points) on 16 vCPUs (AMD EPYC), summing to 3.7 min.", "r²SCAN+rVV10 single point with band energies (20 atoms, 32 k-points, bands at 2 k-points): 31 s on 4 vCPUs (AMD EPYC).", "BoltzTraP2, band interpolation and Boltzmann transport (20 atoms, 9 bands, 382 irreducible k-points): 16 s on 4 vCPUs (AMD EPYC).", "Together these used 63 vCPU-minutes."]}}